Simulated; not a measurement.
{"formula": "Sc4Nb2Sn3N3", "space_group": "C2/c", "property": "electric field gradients and quadrupole couplings", "method": {"name": "r²SCAN", "program": "dft", "known_error": "In our tests on 74 crystals, 83 quadrupole couplings of various elements lay typically 10% from the measured ones, and within 25% four times in five, though small ones can be far off."}, "notes": ["The gradients are for atoms at rest. Vzz is the tensor's principal value of largest size. A coupling is the size of eQVzz/h, for the isotope's tabulated quadrupole moment Q (Stone, IAEA, INDC(NDS)-0833, 2021). A site's number counts its element's sites in the structure's order.", "Spin–orbit coupling is left out, which can move the gradients at and beside Sn. In our tests it moved some heavy elements' by next to nothing, and Bi's in Bi₂Se₃ by over half."], "caution": "Some of these results are doubtful; see the notes after them.", "structure": {"cell": {"a": 9.806, "b": 5.701, "c": 14.39, "beta": 102.86}, "sites": [["Sc", "8f", 0.111, 0.0841, 0.084], ["Sc", "8f", 0.2226, 0.0828, 0.416], ["Nb", "8f", 0.0552, 0.4202, 0.9231], ["Sn", "4e", 0, 0.8982, 0.25], ["Sn", "8f", 0.1587, 0.4229, 0.2502], ["N", "4c", 0.25, 0.25, 0], ["N", "8f", 0.0862, 0.2416, 0.5001]], "relaxed_in": "r²SCAN", "starting_structure": "a calculated one from the Open Quantum Materials Database"}, "values": {"sites": {"Sc1": {"Vzz_1e21_V_per_m2": 1.2, "asymmetry": 0.14, "isotope": "45Sc", "quadrupole_coupling_size_MHz": 6.37, "highest_NQR_line_MHz": 1.36}, "Sc2": {"Vzz_1e21_V_per_m2": 1.17, "asymmetry": 0.28, "isotope": "45Sc", "quadrupole_coupling_size_MHz": 6.21, "highest_NQR_line_MHz": 1.32}, "Nb": {"Vzz_1e21_V_per_m2": 3.8, "asymmetry": 0.35, "Vzz_axis": "at 44° to its shortest bond (to N)", "isotope": "93Nb", "quadrupole_coupling_size_MHz": 29.4, "highest_NQR_line_MHz": 4.85}, "Sn1": {"Vzz_1e21_V_per_m2": -29.0, "asymmetry": 0.23}, "Sn2": {"Vzz_1e21_V_per_m2": -28.7, "asymmetry": 0.24}, "N1": {"Vzz_1e21_V_per_m2": 1.08, "asymmetry": 0.92, "isotope": "14N", "quadrupole_coupling_size_MHz": 0.534, "highest_NQR_line_MHz": 0.523}, "N2": {"Vzz_1e21_V_per_m2": 0.57, "asymmetry": 0.94, "isotope": "14N", "quadrupole_coupling_size_MHz": 0.281, "highest_NQR_line_MHz": 0.277}}}, "ground_state": {"method": "r²SCAN", "program": "dft", "energy_above_hull_meV_per_atom": 93, "magnetic_order": "none"}, "notes_on_the_results": {"notes": ["By Löwdin's projections, Nb's d orbitals hold 4.21 electrons, and dxy + dx²−y² − (dxz + dyz)/2 − dz² is +0.03, with z along the axis of Vzz. These counts move charge from anions to cations, so they compare only between sites with like neighbours, and to about 0.03 electron. A positive imbalance makes Vzz more positive, but uneven p orbitals, which aren't counted, often outweigh it.", "At Sc1, Sc2, Sn1, Sn2, N1 and N2, a coarser mesh of k-points may change the gradient by up to a quarter, or by 0.04 × 10²¹ V/m² where it is small.", "Where the asymmetry is near 1, Vzz's sign and axis say little."]}, "run_times": {"this_property": ["r²SCAN single point with electric field gradients, 2 runs (24 atoms): 33 s (243 k-points) and 61 s (484 k-points) on 16 vCPUs (Intel Xeon).", "r²SCAN single point (24 atoms, 243 k-points): 43 s on 16 vCPUs (Intel Xeon).", "Together these used 37 vCPU-minutes."]}}